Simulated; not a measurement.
{"formula": "MgV6O15", "space_group": "Cm", "property": "Bader charges", "method": {"name": "r²SCAN+U (U = 1 eV on V), with Bader's analysis of the density", "program": "our DFT code", "known_error": "In our tests on over 100 crystals, our DFT code's and VASP's mean charges of an element differed by 0.01 e in the median, and by about 0.3 e at most, in perchlorates, where our DFT code's match a calculation with all the electrons."}, "notes": ["Sites are numbered by element in the order of the structure's list, and are given only where an element's atoms differ by 0.05 e or more.", "A Bader charge is not an oxidation state: in a salt it's usually smaller, and in an alloy it also counts how the atoms share the space.", "Our own script averages the atoms' charges, and gives any maximum of the density on a bond between two like atoms of a non-metal or metalloid to those atoms.", "Electrons between the atoms, as in an electride, count as an atom's unless the density has a maximum there.", "The remaining notes are on the crystal's structure and ground state.", "r²SCAN+U can choose the wrong magnetic order, or give one to a crystal that really has none.", "A U can give moments to a compound with one d electron that really has none, as it does the metal SrVO₃, and VO₂, whose ions really pair."], "caution": "The crystal's structure or ground state is in some doubt; see the notes after the results.", "values": {"mean_charges_e": {"Mg": 1.78, "V": 2.28, "O": -1.03}, "charges_of_unlike_sites_e": {"V1": 2.26, "V2": 2.2, "V3": 2.24, "V4": 2.34, "V5": 2.33, "V6": 2.3, "O1": -1.01, "O2": -1.13, "O3": -1.11, "O4": -1.13, "O5": -1.18, "O6": -0.74, "O7": -0.9, "O8": -1.18, "O9": -1.19, "O10": -1.15, "O11": -1.02, "O12": -1.12, "O13": -0.95, "O14": -0.95, "O15": -0.69}, "mean_basin_volumes_Å3": {"Mg": 5.3, "V": 6.9, "O": 14.5}}, "structure": {"cell": {"a": 15.172, "b": 3.616, "c": 10.023, "beta": 102.16}, "sites": [["Mg", "2a", -0.0423, 0, 0.0245], ["V", "2a", 0.0896, 0, 0.5831], ["V", "2a", 0.153, 0, 0.2683], ["V", "2a", 0.299, 0, 0.5437], ["V", "2a", 0.5163, 0, 0.7807], ["V", "2a", 0.7412, 0, 0.0954], ["V", "2a", 0.7552, 0, 0.7721], ["O", "2a", 0.046, 0, 0.1991], ["O", "2a", 0.0473, 0, 0.7675], ["O", "2a", 0.1654, 0, 0.4636], ["O", "2a", 0.2121, 0, 0.1143], ["O", "2a", 0.2311, 0, 0.7308], ["O", "2a", 0.3244, 0, 0.399], ["O", "2a", 0.4179, 0, 0.6741], ["O", "2a", 0.4989, 0, 0.9444], ["O", "2a", 0.6047, 0, 0.6476], ["O", "2a", 0.6911, 0, 0.2584], ["O", "2a", 0.6974, 0, 0.9199], ["O", "2a", 0.7873, 0, 0.5907], ["O", "2a", 0.8503, 0, 0.1187], ["O", "2a", 0.8571, 0, 0.8595], ["O", "2a", 0.9956, 0, 0.4822]], "relaxed_in": "r²SCAN+U (U = 1 eV on V)", "starting_structure": "a calculated one from the Materials Project"}, "ground_state": {"method": "r²SCAN+U", "program": "our DFT code", "energy_above_hull_meV_per_atom": 44, "magnetic_order": "ferromagnetic", "kind_of_order_is_decided_in_this_method": false}, "notes_on_the_results": {"notes": ["The remaining notes are on the crystal's structure and ground state.", "The crystal's relaxation moved far from the starting structure.", "The magnetic order is undecided, since the lowest states are too close to rank with confidence.", "The ground state's Fermi level lies about 0.9 eV above a gap of about 1.2 eV, with 2 electrons between them for every 22 atoms.", "The crystal comes out as a metal with its U, which suits insulators: a U favours moments, and an order of charges or orbitals that would open a gap can be missed."]}, "run_times": {"this_property": ["Our DFT code, r²SCAN+U single point with Bader charges (22 atoms, 480 k-points, spin-polarised): 2.3 min on 16 vCPUs (AMD EPYC)."]}}